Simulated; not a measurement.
{"formula": "Ti3O3N2", "space_group": "Cmc2_1", "property": "band gap", "method": {"name": "HSE06, without phonons or spin–orbit coupling, but for the values that name the coupling", "program": "dft", "known_error": "In our tests on 25 oxides of early transition metals to which it gave 2 to 4 eV, HSE06 missed the measured gap, mostly an edge of absorption, by 0.4 eV on average, and was usually too wide."}, "notes": ["HSE06's band edges were sought on its k-mesh, at points where the ground state's bands lie at or near their edges, and where its own levels pointed to a narrower gap. So a place that symmetry doesn't fix is usually taken from those bands, and is only rough.", "Coordinates of k are in the reciprocal axes of the conventional cell."], "values": {"band_gap_eV": 3.12, "gap_type": "indirect", "valence_top_at": "Γ", "conduction_bottom_at": "near k = (0, 0.7, 0)", "least_direct_gap_eV": 3.19, "least_direct_gap_at": "near k = (0, 0.33, 0)", "band_gap_with_spin_orbit_eV": 3.12}, "structure": {"cell": {"a": 3.74, "b": 9.86, "c": 9.971}, "sites": [["Ti", "4a", 0, 0.1339, 0], ["Ti", "4a", 0, 0.1345, 0.3908], ["Ti", "4a", 0, 0.1946, 0.6954], ["O", "4a", 0, 0.0454, 0.8222], ["O", "4a", 0, 0.246, 0.1805], ["O", "4a", 0, 0.3139, 0.5188], ["N", "4a", 0, 0.0463, 0.5585], ["N", "4a", 0, 0.3029, 0.8645]], "relaxed_in": "r²SCAN", "starting_structure": "a calculated one from the Materials Project"}, "ground_state": {"method": "r²SCAN", "program": "dft", "energy_above_hull_meV_per_atom": 60, "band_gap_eV": 2.16, "magnetic_order": "none"}, "notes_on_the_results": {"notes": ["Spin–orbit coupling doesn't change the gap in r²SCAN on this structure, and so is taken not to change HSE06's.", "The remaining notes are on the crystal's structure and ground state.", "Another structure of this formula, one from the Materials Project in space group Cm, lies 49 meV per atom below the crystal."]}, "run_times": {"this_property": ["HSE06 single point with band energies (16 atoms, 81 k-points, bands at 9 k-points): 55 s on 16 vCPUs (AMD EPYC).", "r²SCAN+SOC single point with band energies (16 atoms, 48 k-points, with a search for the band edges over many further k-points): 70 s on 16 vCPUs (AMD EPYC).", "Together these used 33 vCPU-minutes.", "Of these, the runs added for a study of the band edges with spin–orbit coupling (methods run: r²SCAN+SOC) used 19 vCPU-minutes.", "A calculation may also rest on runs that weren't added for it."]}}